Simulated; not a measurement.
{"formula": "GdMoN3", "space_group": "C2/c", "property": "refractive index and optical absorption", "method": {"name": "r²SCAN by independent particles, moved to HSE06's gap, without excitons, local fields, phonons or spin–orbit coupling", "program": "dft", "known_error": "We have no test on magnets, and in our tests on 54 other crystals with direct gaps over 1.2 eV, it missed the refractive index measured below the gap by 3% on average."}, "notes": ["In a magnet one shift for all transitions is crude, and those within an ion's own shell, which colour many such crystals, are missing. r²SCAN misplaces the f levels of Gd, so the transitions from or to them are unreliable.", "The onsets share the error of HSE06's gap. In our tests on 150 semiconductors to which it gave 1 to 4 eV, HSE06 missed the measured gap by 0.3 eV on average, and was up to about 1 eV too narrow in ionic ones.", "The remaining notes are on the crystal's structure and ground state.", "The gap in r²SCAN is typically 20 to 30% too narrow, by our tests.", "r²SCAN can choose the wrong magnetic order, or give one to a crystal that really has none."], "values": {"refractive_index_at_long_wavelengths": 2.72, "electronic_permittivity": 7.41, "refractive_index_at_589_nm": 2.93, "refractive_index_at_589_nm_by_polarisation": {"at 32° from a": 2.83, "along b": 2.9, "at 52° from c": 3.06}, "birefringence_at_long_wavelengths": 0.198, "birefringence_at_589_nm": 0.229, "abbe_number": 9.7, "onset_of_direct_absorption_at_1_per_μm_eV": 3.2, "onset_above_band_gap_eV": 0.26, "onset_of_direct_absorption_at_10_per_μm_eV": 3.32, "direct_absorption_at_589_nm_per_μm": 0, "efficiency_of_an_ideal_solar_cell_0.5_μm_thick_by_direct_absorption_percent": 2.6}, "structure": {"cell": {"a": 10.86, "b": 9.468, "c": 6.19, "beta": 109.45}, "sites": [["Gd", "4e", 0, 0.0885, 0.25], ["Gd", "4e", 0, 0.691, 0.25], ["Mo", "8f", 0.2095, 0.4075, 0.2436], ["N", "8f", 0.112, 0.1128, 0.652], ["N", "8f", 0.1351, 0.2439, 0.1452], ["N", "8f", 0.1424, 0.4841, 0.4728]], "relaxed_in": "r²SCAN", "starting_structure": "a guess, made by putting other elements into another crystal's structure, and relaxing or resizing it with learned potentials"}, "ground_state": {"method": "r²SCAN", "program": "dft", "energy_above_hull_meV_per_atom": 0, "magnetic_order": "ferrimagnetic"}, "notes_on_the_results": {"notes": ["Every transition is moved up by 0.74 eV, which makes the least direct gap 3.15 eV, as in HSE06. The band gap in HSE06 is 2.94 eV, and without phonons nothing is absorbed between the two.", "The transition across r²SCAN's least direct gap, at Γ, is forbidden or nearly so: its Kane energy 2|p|²/m is under 0.01 eV. The first transition at that point whose mean Kane energy is 1 eV or more lies 0.38 eV higher.", "The polarisations' onsets lie close together: their spread, from where one reaches 1 per μm to where all do, is 0.03 eV.", "Up to 10 eV, the mean ε₂, smoothed by 0.1 eV, has a peak of 9.4 at 4.8 eV.", "Sunlight (AM1.5G) offers 2.2 mA/cm² above the band gap of 2.94 eV, of which a film 500 nm thick on a mirror, with no reflection at its front, absorbs 1.1 by direct transitions. With only the radiative loss of a perfect absorber with that gap, a film's efficiency would be 2.6%.", "The remaining notes are on the crystal's structure and ground state.", "Its opposed Gd moments are equal, as in an antiferromagnet, and it counts as ferrimagnetic only because no symmetry relates their sites."]}, "run_times": {"this_property": ["HSE06 single point with band energies (20 atoms, 30 k-points, bands at 6 k-points, spin-polarised): 79 s on 16 vCPUs (Intel Xeon).", "r²SCAN single point with independent-particle optics (20 atoms, 120 k-points, 60-point k-mesh for the optics, 225 bands, k·p interpolation between the k-points, spin-polarised): 50 s on 16 vCPUs (AMD EPYC).", "r²SCAN single point with independent-particle optics (20 atoms, 120 k-points, 1 k-point for the optics, 98 empty bands, spin-polarised): 47 s on 16 vCPUs (AMD EPYC).", "Together these used 47 vCPU-minutes."]}}